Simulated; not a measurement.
{"formula": "Ti4FeRh3", "space_group": "P4/mmm", "property": "orbital make-up of the electronic states", "method": {"name": "r²SCAN, with Löwdin's projections of the states", "program": "our DFT code", "known_error": "In our tests on 61 crystals, our DFT code and VASP agreed within 0.05 eV on a centre and 1 point on a share nine times in ten, but another choice of orbitals often changes a share by 10 to 60% of itself, and typically moves a centre by 0.1 eV, or by 0.3 for an early metal's d and 0.7 for a metal's p."}, "notes": ["Our DFT code projects the states on free atoms' orbitals, made orthogonal by Löwdin's method, and our own script averages over energy, so counts and shares are approximate.", "A shell's centre is the mean energy of the middle 80% of its filled states, over all its element's atoms, and its marks are the means around their 10% and 90% points. Its count includes its share of the bonds, so a formally empty shell has one too.", "Energies are from the Fermi level, and states are counted down to −12 eV, or −17 for Ti 3d. A shell may have gaps between its marks, so its centre is a mean and needn't be a level. Weight in a distant band can pull a mark far out, and the centre too.", "Densities of states are of both spins, and are converged to about 5%, except beside narrow peaks and in dips. Those at the Fermi level are averaged over about 0.1 eV, so beside a steep edge they take in its tail.", "The rest of the states lies in shells that aren't named, such as most elements' outer s, or in no orbital, as between the atoms. Most metals' empty p shells aren't projected on, so their neighbours' counts and shares take in part of that weight.", "The remaining notes are on the crystal's structure and ground state.", "r²SCAN puts the magnetic metals Cr, Fe and Co too low in energy beside many of their compounds, so one that has been made can seem unstable, most of all where that element is among its competing phases.", "r²SCAN can give a metal moments that are too large, or that the real one lacks, and can choose the wrong order."], "structure": {"cell": {"a": 2.977, "c": 12.961}, "sites": [["Ti", "2g", 0, 0, 0.1134], ["Ti", "2g", 0, 0, 0.3703], ["Fe", "1c", 0.5, 0.5, 0], ["Rh", "1d", 0.5, 0.5, 0.5], ["Rh", "2h", 0.5, 0.5, 0.2415]], "relaxed_in": "r²SCAN", "starting_structure": "a calculated one from the Alexandria database"}, "values": {"filled_shells": {"Ti 3d": {"electrons_per_atom": 2.8, "centre_eV": -2.55, "lower_mark_eV": -4.7, "upper_mark_eV": -0.4}, "Fe 3d": {"electrons_per_atom": 6.9, "centre_eV": -2.19, "lower_mark_eV": -3.7, "upper_mark_eV": -0.8}, "Rh 4d": {"electrons_per_atom": 8.3, "centre_eV": -3.49, "lower_mark_eV": -4.9, "upper_mark_eV": -1.9}}, "states_at_the_fermi_level_per_eV_per_atom": 0.76, "mean_states_per_eV_per_atom_in_ranges_from_the_fermi_level": {"−1.5 to 0 eV": 0.62, "−0.3 to 0 eV": 0.72, "0 to 0.3 eV": 0.97, "0 to 1.5 eV": 1.44}, "shares_at_the_fermi_level_percent": {"Ti 3d": 61, "Rh 4d": 20, "Fe 3d": 6, "the rest": 12}, "states_at_the_fermi_level_per_eV_per_atom_of_its_element": {"Ti 3d": 0.93, "Fe 3d": 0.39, "Rh 4d": 0.41}}, "ground_state": {"method": "r²SCAN", "program": "our DFT code", "energy_above_hull_meV_per_atom": 19, "magnetic_order": "ferrimagnetic"}, "notes_on_the_results": {"notes": ["Within 1.5 eV of the Fermi level the density of states, per eV and atom and averaged over about 0.1 eV, is highest (1.90) at +1.30 eV. Within 1.5 eV of the Fermi level it is lowest (0.49) at −0.70 eV."]}, "run_times": {"this_property": ["Our DFT code, r²SCAN single point with density of states (8 atoms, 432 k-points, 2,420-point k-mesh for the density of states, spin-polarised): 46 s on 16 vCPUs (AMD EPYC)."]}}